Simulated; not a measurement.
{"material": "amorphous Al₀.₇Nb₀.₃O₁.₈ on GaN", "family": "amorphous insulators on GaN and silicon carbide", "design": {"channel": "GaN", "host": "Al", "guest": "Nb", "share": 0.3, "nitrogen": 0}, "what": "one cell of amorphous Al₀.₇Nb₀.₃O₁.₈", "formula": "Al28Nb12O72", "method": "Quenched from the melt with the learned potential PET-MAD, which also gave the vibrations, and relaxed with its cell in r²SCAN (our DFT code). The gap with vibrations is from one snapshot, so its difference from the gap at rest is noisy. A gap is at Γ. It passes over one filled level for every 20 anions, and up to as many empty ones that are spread over fewer than ten atoms. Our DFT code is version 0.2.0, and VASP is version 6.6.1, in our patched build r10. PET-MAD gives forces in two ways, as the gradient of its energy and by a quicker direct prediction, which needn't agree with it. This cell was quenched with the gradient, and the glasses in the method's own check against measurements with the direct forces. The optical permittivity is from r²SCAN in VASP.", "check_against_measurements": {"summary": "Barriers for holes were compared with 18 photoemission values from three groups, mostly of simple oxides on GaN. A change of insulator within one group's values was 0.63 eV off, against 1.03 eV for predicting no change, but among the metal oxides alone it was hardly better than predicting no change. Barriers for electrons failed the same check (1.6 eV off, no better than no change), and oxynitrides, the interface's own dipole and the other properties are unchecked.", "properties": {"barrier for holes": {"bar": "missed, with an error in a change of 0.63 eV, where 0.5 was allowed and predicting no change gives 1.03", "least_change_taken_as_resolved": "0.65 eV"}}, "failed": {"barrier for electrons": "an error in a change of 1.63 eV, against a bar of 0.50 and 1.60 for predicting no change"}}, "known_limit": "Against 12 measured cases on GaN and SiC, ten of this method's conduction edges were within about 0.8 eV, as often high as low. MgO's was about 3 eV too low, and that of an oxide of Al and Ti 1.5 eV too high. So a change in the barrier for electrons between insulators was no better than predicting none.", "caveats": ["By our own rule, a cell is partly crystallised if its cations' strongest Bragg peak is over half a perfect crystal's. Glassy ones have 0.15 to 0.4 of it, and some lie between.", "The hybrid's gaps of these glasses can miss those of real films by about 2 eV either way. Silica's is 9.9 eV against a measured 8.9 (Afanas'ev and Stesmans, 2000), and MgO's barriers on GaN are 2.3 eV for holes and 0.1 for electrons, against a measured 1.2 and 2.8 (Supardan and colleagues, 2019)."], "quench_ps": 13.8, "partly_crystallised": false, "density_g_cm3": 3.486, "optical_permittivity_zz": 3.327, "gap_ev": {"r2scan": 3.864, "hse06": 5.013, "dielectric_dependent_pbe0": 6.277, "dielectric_dependent_pbe0_with_vibrations": 6.159}, "cations": {"Al": {"anions_around": 4.5, "median_bond_angstrom": 1.809}, "Nb": {"anions_around": 5.667, "median_bond_angstrom": 1.963}}, "largest_force_left_ev_angstrom": 0.021, "structure_from_learned_potential": {"lattice_angstrom": [[11.331, 0.0, 0.0], [0.0, 11.331, 0.0], [0.0, 0.0, 11.331]], "sites_fractional": [["O", 0.5328, 0.9417, 0.9499], ["O", 0.7264, 0.9076, 0.1171], ["O", 0.1378, 0.0669, 0.6766], ["Al", 0.0193, 0.8018, 0.1937], ["Al", 0.2522, 0.2613, 0.7563], ["O", 0.8871, 0.2941, 0.7201], ["O", 0.5334, 0.3108, 0.9301], ["Al", 0.8187, 0.4398, 0.6886], ["Al", 0.0825, 0.5928, 0.0132], ["O", 0.0211, 0.1827, 0.2225], ["Al", 0.907, 0.9075, 0.7483], ["O", 0.236, 0.9215, 0.947], ["O", 0.1129, 0.4475, 0.9395], ["Al", 0.4519, 0.6608, 0.9166], ["Al", 0.6383, 0.8777, 0.8569], ["Al", 0.2457, 0.0887, 0.5672], ["Nb", 0.2051, 0.7062, 0.4517], ["O", 0.5146, 0.525, 0.8079], ["Al", 0.0016, 0.3664, 0.8416], ["O", 0.378, 0.4065, 0.4057], ["O", 0.4117, 0.7581, 0.0289], ["O", 0.3278, 0.6343, 0.3212], ["Nb", 0.5513, 0.1189, 0.9065], ["Al", 0.0166, 0.1761, 0.6639], ["O", 0.7714, 0.329, 0.1099], ["O", 0.9515, 0.4996, 0.7625], ["O", 0.3458, 0.6732, 0.8051], ["Al", 0.5219, 0.3605, 0.7732], ["O", 0.3426, 0.6162, 0.5429], ["O", 0.2155, 0.5473, 0.1058], ["O", 0.0912, 0.6819, 0.883], ["O", 0.1802, 0.5285, 0.7088], ["O", 0.7931, 0.4912, 0.2784], ["O", 0.9744, 0.869, 0.0503], ["O", 0.1153, 0.1169, 0.9846], ["Nb", 0.6639, 0.3084, 0.256], ["Al", 0.7481, 0.783, 0.2093], ["O", 0.8734, 0.0911, 0.0473], ["O", 0.9362, 0.2848, 0.9633], ["O", 0.5962, 0.7269, 0.8635], ["O", 0.573, 0.5881, 0.4303], ["Al", 0.6625, 0.3042, 0.5497], ["O", 0.3187, 0.3879, 0.8296], ["O", 0.2247, 0.0855, 0.4143], ["O", 0.9067, 0.0672, 0.7128], ["O", 0.2723, 0.0524, 0.1555], ["Nb", 0.3908, 0.9171, 0.0682], ["Al", 0.3914, 0.3174, 0.5239], ["O", 0.5923, 0.962, 0.515], ["O", 0.4341, 0.4108, 0.6425], ["Nb", 0.9441, 0.1544, 0.3695], ["O", 0.8989, 0.0052, 0.4255], ["O", 0.5866, 0.4317, 0.1665], ["O", 0.827, 0.6474, 0.4923], ["O", 0.7215, 0.1826, 0.8602], ["Al", 0.7907, 0.1703, 0.7252], ["Al", 0.2675, 0.1415, 0.0165], ["O", 0.0113, 0.2097, 0.509], ["Al", 0.7876, 0.2145, 0.9985], ["O", 0.6941, 0.7975, 0.3567], ["O", 0.042, 0.9231, 0.8345], ["Nb", 0.2751, 0.4309, 0.9952], ["O", 0.0732, 0.9348, 0.2643], ["O", 0.7111, 0.1615, 0.5939], ["O", 0.3805, 0.0229, 0.6084], ["O", 0.7026, 0.6564, 0.1294], ["O", 0.4988, 0.9516, 0.1841], ["O", 0.9347, 0.5577, 0.06], ["O", 0.8896, 0.7519, 0.2445], ["O", 0.2964, 0.8362, 0.2032], ["Al", 0.242, 0.6824, 0.1965], ["Al", 0.822, 0.7149, 0.63], ["Al", 0.6304, 0.0336, 0.1786], ["Nb", 0.739, 0.9285, 0.4407], ["O", 0.7909, 0.4193, 0.5345], ["O", 0.6899, 0.5036, 0.9551], ["Al", 0.0511, 0.6317, 0.7345], ["Nb", 0.7289, 0.5375, 0.4251], ["O", 0.8103, 0.2398, 0.3386], ["Al", 0.4209, 0.5509, 0.4113], ["O", 0.7076, 0.0237, 0.3145], ["Al", 0.8444, 0.9419, 0.0193], ["O", 0.1245, 0.7331, 0.0915], ["O", 0.1188, 0.7008, 0.3079], ["O", 0.2771, 0.2913, 0.0681], ["Al", 0.0982, 0.8292, 0.9526], ["Nb", 0.2246, 0.9716, 0.2935], ["O", 0.6641, 0.3708, 0.7007], ["Al", 0.655, 0.5879, 0.8242], ["O", 0.2488, 0.8598, 0.4432], ["O", 0.5156, 0.2228, 0.5273], ["O", 0.7909, 0.867, 0.6147], ["O", 0.602, 0.002, 0.7616], ["O", 0.6304, 0.3712, 0.4077], ["O", 0.2761, 0.1408, 0.849], ["O", 0.5009, 0.1971, 0.7556], ["Nb", 0.3367, 0.5471, 0.7014], ["O", 0.7933, 0.9006, 0.8726], ["O", 0.9403, 0.7476, 0.7208], ["O", 0.4194, 0.1022, 0.0096], ["Al", 0.1585, 0.0303, 0.8437], ["Al", 0.0023, 0.1755, 0.0659], ["Al", 0.5553, 0.4341, 0.0164], ["O", 0.2805, 0.2401, 0.602], ["O", 0.1054, 0.6835, 0.5768], ["O", 0.6528, 0.1236, 0.0466], ["Nb", 0.786, 0.5195, 0.1079], ["O", 0.7494, 0.595, 0.7063], ["O", 0.5735, 0.1825, 0.2413], ["O", 0.0988, 0.2777, 0.7578], ["O", 0.4255, 0.523, 0.0068], ["Nb", 0.5321, 0.0754, 0.6178]]}, "structure_after_r2scan": {"lattice_angstrom": [[11.407, -0.372, -0.179], [-0.372, 11.364, 0.119], [-0.179, 0.119, 11.121]], "sites_fractional": [["O", 0.5277, 0.9428, 0.9497], ["O", 0.7323, 0.9053, 0.1158], ["O", 0.1376, 0.0563, 0.6779], ["Al", 0.0144, 0.7731, 0.1957], ["Al", 0.2455, 0.2629, 0.7524], ["O", 0.8767, 0.3095, 0.7331], ["O", 0.535, 0.3086, 0.9252], ["Al", 0.8131, 0.4487, 0.6957], ["Al", 0.0909, 0.5888, 0.0064], ["O", 0.0148, 0.1703, 0.2266], ["Al", 0.9034, 0.909, 0.7521], ["O", 0.2347, 0.924, 0.9518], ["O", 0.117, 0.4462, 0.9337], ["Al", 0.4497, 0.6738, 0.9384], ["Al", 0.6345, 0.8817, 0.8602], ["Al", 0.2466, 0.0804, 0.5699], ["Nb", 0.1965, 0.6996, 0.4445], ["O", 0.5177, 0.5174, 0.801], ["Al", 0.0011, 0.3666, 0.8326], ["O", 0.3679, 0.4077, 0.3979], ["O", 0.3916, 0.7531, 0.054], ["O", 0.3173, 0.6406, 0.3118], ["Nb", 0.5552, 0.1201, 0.9059], ["Al", 0.0235, 0.1585, 0.6529], ["O", 0.7717, 0.3424, 0.1059], ["O", 0.9561, 0.5088, 0.7577], ["O", 0.3576, 0.6704, 0.8106], ["Al", 0.5222, 0.3591, 0.7664], ["O", 0.3412, 0.6131, 0.5381], ["O", 0.2296, 0.5559, 0.09], ["O", 0.0991, 0.6884, 0.8802], ["O", 0.1853, 0.5314, 0.7115], ["O", 0.7843, 0.491, 0.2781], ["O", 0.9712, 0.8543, 0.0539], ["O", 0.1195, 0.115, 0.9935], ["Nb", 0.6677, 0.3087, 0.2525], ["Al", 0.7378, 0.7732, 0.199], ["O", 0.8745, 0.089, 0.0425], ["O", 0.9444, 0.285, 0.9671], ["O", 0.5915, 0.7295, 0.8765], ["O", 0.566, 0.5893, 0.4209], ["Al", 0.6614, 0.309, 0.5488], ["O", 0.3148, 0.3884, 0.8283], ["O", 0.2136, 0.082, 0.4159], ["O", 0.9025, 0.0711, 0.7153], ["O", 0.2819, 0.0553, 0.1625], ["Nb", 0.3935, 0.9335, 0.0833], ["Al", 0.3871, 0.3162, 0.5172], ["O", 0.6006, 0.9792, 0.4947], ["O", 0.4259, 0.4072, 0.64], ["Nb", 0.9222, 0.1451, 0.3631], ["O", 0.9056, 0.9933, 0.4654], ["O", 0.5668, 0.4054, 0.165], ["O", 0.8184, 0.6567, 0.4907], ["O", 0.7222, 0.1823, 0.8616], ["Al", 0.7944, 0.1752, 0.7275], ["Al", 0.2736, 0.1474, 0.0229], ["O", 0.0029, 0.2018, 0.502], ["Al", 0.7938, 0.2211, 0.0031], ["O", 0.7082, 0.8067, 0.348], ["O", 0.0336, 0.929, 0.8463], ["Nb", 0.2795, 0.4322, 0.9915], ["O", 0.0601, 0.9159, 0.264], ["O", 0.7094, 0.1693, 0.5943], ["O", 0.3809, 0.0173, 0.6013], ["O", 0.672, 0.6505, 0.1255], ["O", 0.5168, 0.951, 0.1897], ["O", 0.9419, 0.5547, 0.0468], ["O", 0.8709, 0.7018, 0.2027], ["O", 0.2969, 0.8498, 0.2108], ["Al", 0.2784, 0.6958, 0.1637], ["Al", 0.8213, 0.7147, 0.633], ["Al", 0.6551, 0.0348, 0.1871], ["Nb", 0.75, 0.9277, 0.4515], ["O", 0.788, 0.4319, 0.537], ["O", 0.6946, 0.5106, 0.9586], ["Al", 0.0562, 0.6394, 0.7304], ["Nb", 0.719, 0.5402, 0.4219], ["O", 0.8196, 0.2598, 0.3402], ["Al", 0.4099, 0.5546, 0.4046], ["O", 0.7676, 0.0359, 0.3071], ["Al", 0.8526, 0.9382, 0.0193], ["O", 0.1287, 0.7288, 0.0977], ["O", 0.0847, 0.6906, 0.3234], ["O", 0.2825, 0.2954, 0.0738], ["Al", 0.0964, 0.8285, 0.9585], ["Nb", 0.2097, 0.9694, 0.2975], ["O", 0.6597, 0.3728, 0.6971], ["Al", 0.6492, 0.5957, 0.8304], ["O", 0.2416, 0.8573, 0.4366], ["O", 0.5092, 0.2246, 0.5249], ["O", 0.7765, 0.861, 0.6227], ["O", 0.6018, 0.0002, 0.7567], ["O", 0.6281, 0.3731, 0.4045], ["O", 0.2738, 0.1483, 0.8528], ["O", 0.5024, 0.1901, 0.7524], ["Nb", 0.3413, 0.5468, 0.7023], ["O", 0.7908, 0.8989, 0.8729], ["O", 0.9465, 0.758, 0.7145], ["O", 0.422, 0.1026, 0.0137], ["Al", 0.1583, 0.0311, 0.8521], ["Al", 0.0072, 0.1737, 0.0651], ["Al", 0.5594, 0.4333, 0.0125], ["O", 0.2772, 0.2331, 0.5999], ["O", 0.1093, 0.6838, 0.58], ["O", 0.6581, 0.1292, 0.0535], ["Nb", 0.7959, 0.5439, 0.1125], ["O", 0.7481, 0.5995, 0.7166], ["O", 0.5968, 0.1645, 0.2626], ["O", 0.0918, 0.2717, 0.7496], ["O", 0.435, 0.525, 0.0062], ["Nb", 0.5346, 0.075, 0.6093]]}, "run_times": ["r²SCAN and HSE06 on the channel's crystal in our DFT code (4 atoms): 11 s on 16 vCPUs (Intel Xeon).", "melt and quench of the insulator on the channel with PET-MAD, 10 runs (289 atoms): 715 to 1,862 s each on 16 vCPUs (AMD EPYC, Intel Xeon).", "r²SCAN relaxation of the stack in our DFT code, 10 runs (379 atoms): 318 to 769 s each on 16 vCPUs (AMD EPYC, Intel Xeon).", "melt, quench and vibrations of the glass with PET-MAD, on its energy's gradient, 6 runs (112 atoms): 5,863 to 6,122 s each on 4 vCPUs (AMD EPYC).", "r²SCAN relaxation of the glass in our DFT code, 6 runs (112 atoms): 132 to 457 s each on 16 vCPUs (AMD EPYC).", "levels of the glass in our DFT code, once with HSE06 and twice with dielectric-dependent PBE0, 6 runs (112 atoms): 163 to 801 s each on 16 vCPUs (AMD EPYC, Intel Xeon)."]}